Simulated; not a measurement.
{"formula": "CaCoSi", "space_group": "P4/nmm", "property": "one free layer's structure and bands, and the energy to peel it off the crystal", "method": {"name": "r²SCAN+rVV10", "program": "dft", "known_error": "In our tests its exfoliation energies lay within the wide scatter of measurements for three crystals and 35% under the one measurement for a fourth, and of gapless layers only graphene has been compared, whose work function it put 0.3 eV too low."}, "notes": ["The layer's values leave out spin–orbit coupling.", "The layer was relaxed with about 14 Å of vacuum between its images, keeping its symmetry, and wasn't tested for distortions or unstable vibrations. Its cell is converged to about 0.3% by its stress, with any steps made between relaxations in fixed cells.", "The space group and the ground state are the bulk crystal's, as are the sizes of the errors in the later notes, though their warnings about the method hold for the layer too.", "The remaining notes are on the crystal's structure and ground state.", "r²SCAN puts the magnetic metals Cr, Fe and Co too low in energy beside many of their compounds, so one that has been made can seem unstable, most of all where that element is among its competing phases."], "caution": "Some of these results are doubtful; see the notes after them.", "structure": {"free_layer": {"layer_group_in_its_standard_setting": "p4/nmm", "cell": {"a": 3.828, "b": 3.828, "gamma": 90.0}, "columns": ["element", "x", "y", "height_Å"], "atoms": [["Ca", 0.5, 0.5, -2.408], ["Ca", 0.0, 0.0, 2.408], ["Co", 0.0, 0.5, 0.0], ["Co", 0.5, 0.0, 0.0], ["Si", 0.0, 0.0, -1.179], ["Si", 0.5, 0.5, 1.179]], "relaxed_in": "r²SCAN+rVV10"}, "bulk_crystal": {"origin_choice": 2, "cell": {"a": 3.861, "c": 7.546}, "sites": [["Ca", "2c", 0.25, 0.25, 0.316], ["Co", "2a", 0.75, 0.25, 0], ["Si", "2c", 0.25, 0.25, 0.845]], "relaxed_in": "r²SCAN+rVV10", "starting_structure": "a calculated one from the Materials Project"}}, "values": {"exfoliation_energy_meV_per_Å2": 65.9, "exfoliation_energy_meV_per_atom": 164, "layer_band_gap_eV": 0.0, "layer_states_at_fermi_level_per_eV_per_atom": 0.77, "layer_work_function_eV": 2.91, "layer_magnetic_order": "none", "layer_thickness_between_outermost_nuclei_Å": 4.82, "layer_strain_when_freed_percent": -0.9, "layer_spacing_in_the_crystal_Å": 7.55, "shortest_contact_between_layers_Å": 3.89}, "ground_state": {"method": "r²SCAN+rVV10", "program": "dft", "energy_above_hull_meV_per_atom": 19, "magnetic_order": "none"}, "notes_on_the_results": {"notes": ["The shortest contact between the crystal's layers is Ca–Ca, which may be partly a chemical bond, unlike those in the van der Waals crystals of our tests."]}, "run_times": {"this_property": ["r²SCAN+rVV10 single point, 5 runs (6 atoms): from 9 s (225 k-points, cell with vacuum) to 3.0 min (196 k-points, spin-polarised, cell with vacuum) on 4 vCPUs, summing to 5.8 min.", "r²SCAN+rVV10 single point (6 atoms, 1,764 k-points): 32 s on 16 vCPUs (Intel Xeon).", "r²SCAN+rVV10 relaxation in a fixed cell, 3 runs (6 atoms, 196 k-points, cell with vacuum): from 9 s (3 steps) to 11 s (4 steps) on 16 vCPUs (AMD EPYC), summing to 29 s.", "r²SCAN+rVV10 single point with band energies (6 atoms, 225 k-points, bands at 111 k-points, cell with vacuum): 6 s on 16 vCPUs (AMD EPYC).", "Together these used 41 vCPU-minutes."]}}